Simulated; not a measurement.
{"what": "The passage of one Sr atom through monolayer 1H-MoS₂ with one S vacancy in the upper face.", "series": ["Metals through monolayer 1H-MoS₂ with one S vacancy in the upper face (the metal changes)", "Sr through openings in monolayer 1H-MoS₂ (the opening changes)", "Sr through sheets with one chalcogen vacancy in the upper face (the sheet changes)"], "method": "Plane-wave PAW DFT in our DFT code, with a smooth cutoff about 450 eV, Gaussian smearing of 0.01 eV, a dipole correction and a search for lower electronic states at each minimum and top. Structures, and every value that names no other method, are from r²SCAN+rVV10 on Γ alone, at its own lattice constant. The values of HSE06+rVV10, rev-vdW-DF2, RPBE are single points at those structures, and not their own minima or saddles. HSE06's rVV10 has our DFT code's own fitted damping. RPBE has no dispersion. Each value under energies includes the change that r²SCAN+rVV10 gave on a Γ-centred 3×3 k-mesh. The periodic cell is neutral, with one guest, and the sheet free-standing, with no substrate, metal film or field. Energies are static, with no zero-point or thermal terms, and with collinear spin and no spin–orbit coupling.", "search": "The learned potential PET-MAD-S 1.6 proposed the structures: it dropped the atom on up to ten spots of each face (or of one, where they're alike) and put it at 16 random places in the sheet, all within 2.4 Å of the defect's middle, and relaxed 14 ways through, of which 2 had their minima relaxed in DFT. The minima and tops given here were then relaxed in r²SCAN+rVV10, with every atom free and the cell fixed, the tops by a climbing elastic band. The atom was also dropped into the widest channel in r²SCAN+rVV10 itself. The path is the lowest over all those hops, which may be joined through copies by symmetry. Hops that looked far lower than the highest weren't climbed. No path was tried on which the atom stays behind in place of one of the sheet's, so a lower route may exist.", "lab_check": "The barriers are unchecked, as we found no measured one for a metal's passage through a known opening. Against related measurements, mostly on supported sheets or bulk crystals, r²SCAN+rVV10 missed two of our marks. Taking a top under the free atom's energy plus 0.3 eV as passable, it gave 4 of 5 reported outcomes (3 of them inferred with DFT's help), but not the only one that was blocked, Au at bilayer silica. For K on graphene it gave a binding 46% (0.46 eV) stronger, and a height just over 7% lower, than those on graphite, against marks of 25% and 7%. It met our marks on 6 bond lengths in graphene's holes (1.2% off on average; 4 are EXAFS fits of N-doped carbon powders) and on adatoms' sites and magnetism (5 of 6 right, but not Co's site).", "known_errors": "The search can miss a lower path or minimum. A second one, with other random starts and twice the effort, moved 5 of 58 random cases' barriers by over 0.1 eV: one down by 0.4 eV (53%), and four up by 8 to 14%. Another learned potential led DFT to a barrier over 0.1 eV lower in 2 of 27 (by 4 to 5%), and to such a deeper minimum in 1 of 28 (by 7% of its binding). Cells about twice as large moved 10 barriers by 0.05 eV on average (1.5% of their mean, but 45% of the smallest), and their binding energies by up to 7%, though the cases that depend most on the k-mesh weren't among them. In 4 cases VASP, on the same structures, differed by up to 0.02 eV in the barrier (at most 8%) and up to 0.13 eV in the binding energy (29% of that one).", "definitions": "A minimum counts if the guest has pulled none of the sheet's atoms from its place and lies within 3.2 Å of the defect's axis, or else only where no other was found. A landing is the lowest such one that an atom dropped from that side relaxed into, which can lie within the sheet, or at which the proposed paths stopped at over 2.1 Å from the middle on that side, if the way from there has the same top. A barrier is the path's top over that landing, so it leaves out the energy to get away again afterwards. The binding energy is the free atom's and the empty sheet's, less that of the deepest minimum that counts, which needn't lie on the path. A height is over the sheet's middle plane, as that lies about the atom. The solid metal is fcc Sr.", "doubts": ["Some of these results are doubtful; see the notes after them."], "empty_sheet": {"cell": "Mo27S53", "unstrained_lattice_constant_A": 3.172, "faces_are_alike": false, "widest_straight_channel_radius_to_the_nuclei_A": 1.76, "cell_moment_muB": {"r²SCAN+rVV10": 0.0, "HSE06+rVV10": 0.0, "rev-vdW-DF2": 0.0, "RPBE": 0.0}, "highest_filled_and_lowest_empty_level_from_the_upper_vacuum_eV": {"r²SCAN+rVV10": [-6.08, -4.83], "HSE06+rVV10": [-6.37, -4.65]}, "about": "This is the lowest form that was found from starts near the plain cut. One whose atoms have hopped to other sites could be lower.", "largest_move_as_the_opening_relaxed_A": 0.1}, "free_atom_moment_muB": {"r²SCAN+rVV10": 0.0, "HSE06+rVV10": 0.0, "rev-vdW-DF2": 0.0, "RPBE": 0.0}, "outcome": "In r²SCAN+rVV10 the cell's moment is 2 μB at the upper landing and 0 at the top, so the barrier assumes that the spin changes freely on the way.", "energies": {"barrier_from_above_eV": {"r²SCAN+rVV10": 9.23, "HSE06+rVV10": 8.75, "rev-vdW-DF2": 8.75, "RPBE": 9.12}, "barrier_from_below_eV": {"r²SCAN+rVV10": 7.94, "HSE06+rVV10": 7.5, "rev-vdW-DF2": 7.45, "RPBE": 7.84}, "binding_energy_eV": {"r²SCAN+rVV10": 4.43, "HSE06+rVV10": 4.48, "rev-vdW-DF2": 3.69, "RPBE": 3.12}, "top_over_the_free_atom_eV": {"r²SCAN+rVV10": 4.8, "HSE06+rVV10": 4.27, "rev-vdW-DF2": 5.06, "RPBE": 6.0}, "deepest_minimum_over_the_solid_metal_eV": {"r²SCAN+rVV10": -2.45}, "top_over_the_solid_metal_eV": {"r²SCAN+rVV10": 6.77}, "deepest_minimum_over_an_adatom_on_the_perfect_sheet_eV": {"r²SCAN+rVV10": -2.67, "HSE06+rVV10": -2.9, "rev-vdW-DF2": -2.38, "RPBE": -2.42}, "top_over_an_adatom_on_the_perfect_sheet_eV": {"r²SCAN+rVV10": 6.55, "HSE06+rVV10": 5.85, "rev-vdW-DF2": 6.36, "RPBE": 6.7}}, "agreement": {"barrier_from_above": "The 4 functionals span 0.48 eV (5% of r²SCAN+rVV10's value), and agree on the sign.", "binding_energy": "The 4 functionals span 1.36 eV (31% of r²SCAN+rVV10's value), and agree on the sign.", "top_over_the_free_atom": "The 4 functionals span 1.73 eV (36% of r²SCAN+rVV10's value), and agree on the sign."}, "rates": {"about": "log₁₀ of the passages a second of an atom at the upper landing, by Arrhenius's law with an assumed, and not calculated, attempt frequency of 10¹³ per second. It leaves out getting away on the far side, and the atom's leaving by easier ways.", "at_100_C": {"r²SCAN+rVV10": -111.7, "HSE06+rVV10": -105.2, "rev-vdW-DF2": -105.2, "RPBE": -110.2, "spread_in_decades": 6.5}, "at_400_C": {"r²SCAN+rVV10": -56.1, "HSE06+rVV10": -52.5, "rev-vdW-DF2": -52.5, "RPBE": -55.3, "spread_in_decades": 3.6}}, "landing_from_above": {"height_A": 2.74, "nearest_neighbours_A": {"S": [3.24, 3.24, 3.24, 3.24, 3.25, 3.25], "Mo": [3.31, 3.31, 3.31]}, "guest_hirshfeld_moment_muB": 0.12, "guest_bader_charge_e": 1.51, "largest_move_of_a_sheet_atom_A": 0.1, "cell_moment_muB": {"r²SCAN+rVV10": 2.0, "HSE06+rVV10": 2.0, "rev-vdW-DF2": 2.0, "RPBE": 2.0}, "highest_filled_and_lowest_empty_level_from_the_upper_vacuum_eV": {"r²SCAN+rVV10": [-4.7, -3.87], "HSE06+rVV10": [-5.12, -3.68]}}, "landing_from_below": {"height_A": -3.48, "nearest_neighbours_A": {"S": [2.7, 2.74, 2.74]}, "guest_hirshfeld_moment_muB": 0.01, "guest_bader_charge_e": 1.57, "largest_move_of_a_sheet_atom_A": 0.11, "cell_moment_muB": {"r²SCAN+rVV10": 2.0, "HSE06+rVV10": 2.0, "rev-vdW-DF2": 2.0, "RPBE": 2.0}, "highest_filled_and_lowest_empty_level_from_the_upper_vacuum_eV": {"r²SCAN+rVV10": [-5.13, -4.41], "HSE06+rVV10": [-5.6, -4.28]}}, "top_of_the_path": {"height_A": -0.65, "nearest_neighbours_A": {"S": [2.5, 2.81, 2.81], "Mo": [2.53, 2.86, 2.86, 3.43, 3.44]}, "guest_hirshfeld_moment_muB": 0.0, "guest_bader_charge_e": 1.21, "sheet_bonds_opened": ["Mo–S from 2.37 to 4.98 Å"], "sheet_bonds_made": ["Mo–S from 4.06 to 2.48 Å", "Mo–S from 4.00 to 2.47 Å"], "largest_move_of_a_sheet_atom_A": 1.67, "cell_moment_muB": {"r²SCAN+rVV10": 0.0, "HSE06+rVV10": 0.0, "rev-vdW-DF2": 0.0, "RPBE": 0.0}, "highest_filled_and_lowest_empty_level_from_the_upper_vacuum_eV": {"r²SCAN+rVV10": [-5.52, -4.9], "HSE06+rVV10": [-5.89, -4.8]}, "energy_of_bending_the_sheet_alone_eV": 7.24}, "path": {"about": "From above to below, in r²SCAN+rVV10, without the finer mesh. Energies count from the landing from above, and the images' include the smearing's entropy.", "steps": [{"minimum_eV": 0.0, "height_A": 2.74, "nearest_neighbours_A": {"S": [3.24, 3.24, 3.24, 3.24, 3.25, 3.25], "Mo": [3.31, 3.31, 3.31]}}, {"hop": "climbed", "top_eV": 9.19, "images_height_A": [2.74, 2.12, 1.78, 0.66, -0.65, -2.37, -3.33, -3.52, -3.48], "images_eV": [0.0, 2.52, 5.18, 7.67, 9.19, 6.85, 3.29, 1.43, 1.4], "images_cell_moment_muB": [2.0, 4.0, 2.0, 0.0, 0.0, 0.0, 2.0, 0.0, 0.0]}, {"minimum_eV": 1.29, "height_A": -3.48, "nearest_neighbours_A": {"S": [2.7, 2.74, 2.74]}}], "crosses_this_far_from_the_axis_A": 1.1}, "structures": {"about": "Cartesian positions in Å, from r²SCAN+rVV10, of the guest and of 24 of the sheet's atoms about its way.", "cell": [[14.276, 8.242, 0.0], [-14.276, 8.242, 0.0], [0.0, 0.0, 17.0]], "empty": ["Mo 3.14 -1.81 -0.03", "Mo 1.53 0.89 -0.08", "S 3.08 0.00 1.52", "S 3.16 0.02 -1.60", "Mo 4.74 0.92 0.00", "Mo -1.53 0.89 -0.08", "S 0.00 0.00 -1.65", "Mo -3.16 3.65 0.00", "S -1.54 2.67 1.52", "S -1.60 2.73 -1.60", "Mo 0.00 3.63 -0.03", "S 1.54 2.66 1.52", "S 1.60 2.73 -1.60", "Mo 3.16 3.65 0.00", "S 4.75 2.74 1.57", "Mo -3.14 -1.81 -0.03", "S -1.54 -2.66 1.52", "S -1.56 -2.75 -1.60", "Mo 1.58 -4.56 0.00", "Mo 0.00 -1.77 -0.08", "S 1.54 -2.66 1.52", "S 1.56 -2.75 -1.60", "S -3.08 0.00 1.52", "S -3.16 0.02 -1.60"], "landing_from_above": ["Sr 0.00 0.00 2.59", "Mo 3.16 -1.83 -0.04", "Mo 1.57 0.91 -0.17", "S 3.06 0.00 1.50", "S 3.22 -0.01 -1.63", "Mo 4.74 0.91 0.00", "Mo -1.57 0.91 -0.17", "S 0.00 0.00 -1.71", "Mo -3.16 3.65 0.00", "S -1.52 2.65 1.50", "S -1.60 2.79 -1.63", "Mo 0.00 3.65 -0.04", "S 1.52 2.65 1.50", "S 1.60 2.79 -1.63", "Mo 3.16 3.65 0.00", "S 4.74 2.73 1.57", "Mo -3.17 -1.83 -0.04", "S -1.53 -2.64 1.50", "S -1.62 -2.78 -1.63", "Mo 1.58 -4.56 0.00", "Mo 0.00 -1.82 -0.17", "S 1.53 -2.64 1.50", "S 1.62 -2.78 -1.63", "S -3.06 0.00 1.50", "S -3.22 -0.01 -1.63"], "landing_from_below": ["Sr 1.56 -0.90 -3.57", "Mo 3.18 -1.84 -0.07", "Mo 1.58 0.92 -0.16", "S 3.08 0.00 1.47", "S 3.27 0.03 -1.63", "Mo 4.78 0.92 -0.01", "Mo -1.62 0.93 -0.11", "S -0.08 0.05 -1.64", "Mo -3.17 3.67 0.01", "S -1.55 2.68 1.52", "S -1.62 2.80 -1.60", "Mo -0.01 3.65 -0.04", "S 1.53 2.65 1.49", "S 1.59 2.80 -1.63", "Mo 3.16 3.65 -0.01", "S 4.74 2.73 1.56", "Mo -3.17 -1.82 -0.04", "S -1.53 -2.65 1.49", "S -1.63 -2.77 -1.63", "Mo 1.59 -4.60 -0.01", "Mo 0.00 -1.83 -0.16", "S 1.54 -2.67 1.47", "S 1.61 -2.84 -1.63", "S -3.09 0.00 1.52", "S -3.23 0.01 -1.60"], "top_of_the_path": ["Sr 0.92 0.53 -0.83", "Mo 3.24 -1.88 -0.07", "Mo 2.98 1.72 0.03", "S 3.32 -0.08 1.55", "S 3.56 -0.05 -1.60", "Mo 5.17 0.67 0.08", "Mo -1.91 0.72 -0.41", "S -0.82 -0.47 -2.32", "Mo -3.12 3.59 -0.05", "S -1.49 2.45 1.32", "S -1.57 2.75 -1.71", "Mo -0.01 3.75 -0.07", "S 1.59 2.92 1.55", "S 1.73 3.10 -1.60", "Mo 3.16 4.15 0.08", "S 4.66 2.69 1.59", "Mo -3.33 -1.92 -0.13", "S -1.68 -2.70 1.41", "S -1.90 -3.02 -1.77", "Mo 1.55 -4.49 -0.05", "Mo -0.33 -2.01 -0.41", "S 1.38 -2.52 1.32", "S 1.59 -2.74 -1.70", "S -3.17 -0.11 1.41", "S -3.57 -0.13 -1.77"]}, "notes_on_the_results": {"doubts": ["One end of the highest band was in another electronic state than its minimum, and 0.11 eV from it."]}, "run_times": ["relaxation with r²SCAN+rVV10 in our DFT code (3 atoms): 6 s on 8 vCPUs (AMD EPYC).", "starting structures, relaxed by the learned potential PET-MAD-S 1.6 (80 atoms): 50 s on 4 vCPUs (AMD EPYC).", "r²SCAN+rVV10 relaxations in our DFT code, with searches for lower electronic states, 20 runs (80 to 81 atoms): 90 to 2,497 s each on 16 vCPUs (AMD EPYC, AMD EPYC 9755, Intel Xeon).", "a search for resting places and paths, by the learned potential PET-MAD-S 1.6 (81 atoms): 916 s on 8 vCPUs (AMD EPYC).", "r²SCAN+rVV10 climbing elastic band in our DFT code, with a search for lower electronic states at its top, 2 runs (81 atoms): 1,497 to 6,983 s each on 16 vCPUs (AMD EPYC, Intel Xeon).", "single points in our DFT code, with searches for lower electronic states, by r²SCAN+rVV10, rev-vdW-DF2, RPBE, 5 runs (1 to 81 atoms): 79 to 1,407 s each on 16 vCPUs (AMD EPYC, AMD EPYC 9755, Intel Xeon).", "HSE06+rVV10 single point in our DFT code, started from r²SCAN+rVV10's, with searches for lower electronic states, 3 runs (81 atoms): 1,389 to 4,942 s each on 16 vCPUs (AMD EPYC, AMD EPYC 9755, Intel Xeon).", "single points in our DFT code, with searches for lower electronic states, by r²SCAN+rVV10 (80 atoms): 201 s on 16 vCPUs (AMD EPYC).", "HSE06+rVV10 single point in our DFT code, started from r²SCAN+rVV10's, with searches for lower electronic states, 2 runs (1 to 80 atoms): 13 to 40 s each on one H200.", "r²SCAN+rVV10 relaxation of the solid metal in our DFT code (1 atoms): 110 s on 8 vCPUs (AMD EPYC)."]}